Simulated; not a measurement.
{"formula": "CaPt3O4", "space_group": "Pm-3n", "property": "optical response and colour of a metal", "method": {"name": "r²SCAN", "program": "dft", "known_error": "In our tests on 21 metals, its reflectance near 633 nm missed the measured one by 4 percentage points in the median, but by 19 to 28 in copper, TiN and AuAl₂, and in an earlier test by 38 in VN."}, "notes": ["The spectrum is that of independent particles, without local fields or spin–orbit coupling. The free electrons' damping isn't calculated, but taken as 0.1 eV. The transitions between bands are smeared by 0.1 eV, and their lifetimes, which would smooth peaks and dips, are left out.", "A reflectance is a flat surface's at normal incidence, and the colour is that of its mirror reflection in daylight. They and ε are means over polarisations. The film is free-standing and has that mean ε, and the sunlight is AM1.5G. The sphere is far smaller than the wavelength, and a value for a range is a mean over photon energy. The dip is the lowest clear local minimum from 390 to 750 nm, and its place is only rough.", "The lowest plasmon is taken as the first energy at which ε₁ rises through zero with an ε₂ under 2, or under 5 if that zero is sharp."], "caution": "The crystal's structure or ground state is in some doubt; see the notes after the results.", "structure": {"cell": {"a": 5.803}, "sites": [["Ca", "2a", 0, 0, 0], ["Pt", "6c", 0.25, 0, 0.5], ["O", "8e", 0.25, 0.25, 0.25]], "relaxed_in": "r²SCAN", "starting_structure": "a calculated one from the Materials Project"}, "values": {"unscreened_plasma_energy_of_free_electrons_eV": 1.73, "lowest_plasmon_eV": null, "interband_onset_eV": null, "reflectance_percent": {"450 nm": 29, "550 nm": 39, "633 nm": 38, "650 nm": 39}, "permittivity_at_633_nm": {"ε1": 3.6, "ε2": 11}, "dip_in_reflectance": {"wavelength_nm": 470, "reflectance_percent": 28}, "interband_ε2": {"0.5 eV": 25, "0.75 eV": 12, "1 eV": 25, "1.25 eV": 13, "1.5 eV": 12, "2 eV": 10, "3 eV": 8.3, "5 eV": 4.2}, "colour_CIELAB": {"L*": 67, "a*": 0, "b*": 10, "C*": 10}, "sunlight_absorbed_by_an_opaque_piece_percent": 60, "daylight_through_a_10_nm_film_percent": 43, "absorption_of_a_small_sphere_in_water_um2_per_um3": {"400 to 700 nm": 18, "700 to 1350 nm": 8.0}, "mean_interband_ε2_from_800_to_2500_nm": 16}, "ground_state": {"method": "r²SCAN", "program": "dft", "energy_above_hull_meV_per_atom": 27, "magnetic_order": "none"}, "notes_on_the_results": {"notes": ["The mean ε₁ first rises through zero at 0.65 eV, but with an ε₂ of 15 that is too damped to count as a plasmon. The mean ε has no plasmon up to 24 eV.", "Up to 8 eV, the mean ε₂ of the transitions between bands has local peaks of 27 at 1.0 eV and 8.2 at 3.1 eV. It is already over 1 at 0.3 eV, the lowest energy that is looked at, so no onset is given.", "Between 0.5 and 5 eV, a small sphere of it in water absorbs with its most prominent peak at 4.56 eV, where its cross-section for each volume is 52 μm² per μm³ and ε is 1.2 + 4.9i. The sphere's plasmon needs ε₁ near −3.5 and a small ε₂.", "The remaining notes are on the crystal's structure and ground state.", "The ground state's bands, in r²SCAN, touch or overlap only slightly, and that functional can close a real gap."]}, "run_times": {"this_property": ["r²SCAN single point with independent-particle optics (16 atoms, 500 k-points, 192 bands, k·p interpolation between the k-points): 71 s on 4 vCPUs (AMD EPYC)."]}}